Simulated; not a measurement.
{"formula": "CsTlMgBr4", "space_group": "P2_1/m", "property": "effective masses", "method": {"name": "r²SCAN+rVV10 without spin–orbit coupling or phonons, as the bare bands' conductivity masses, averaged over each edge's carriers at 300 K", "program": "The DFT code and BoltzTraP2 26.3.1", "known_error": "Without spin–orbit coupling, masses in compounds of Tl, Pb, Bi, Po or At can be far off, and in our tests on two lead chalcogenides were about four times the measured ones or more."}, "notes": ["A carrier's mass is the harmonic mean over directions.", "The distance to the next band is the least at one k-point, among the states within 0.1 eV of the edge.", "Spin–orbit coupling on its heavy atoms can change the masses markedly.", "Coordinates of k are in the reciprocal axes of the conventional cell.", "The remaining notes are on the crystal's structure and ground state.", "Without spin–orbit coupling, the gap in r²SCAN+rVV10 of a halide of Tl or Pb is typically about 10% too narrow.", "With spin–orbit coupling a gap in r²SCAN+rVV10 is usually too narrow, so it needn't be nearer the real one than the gap without."], "caution": "The crystal's structure or ground state is in some doubt; see the notes after the results.", "values": {"electron_mass_mₑ": 0.8, "electron_masses_by_direction_mₑ": {"at 3° from a": 0.57, "along b": 0.59, "at 3° from the normal to the ab plane": 3.3}, "electron_density_of_states_mass_mₑ": 1.5, "effective_density_of_conduction_states_at_300_K_per_cm3": 4.6e+19, "conduction_bottom_at": "near k = (0.5, 0.32, 0)", "distance_to_the_next_conduction_band_eV": 0.14, "hole_mass_mₑ": 1.4, "hole_masses_by_direction_mₑ": {"at 7° from the normal to the bc plane": 0.84, "at 7° from c": 1.5, "along b": 4.2}, "hole_density_of_states_mass_mₑ": 1.8, "effective_density_of_valence_states_at_300_K_per_cm3": 6e+19, "valence_top_at": "zone-boundary point k = (0.5, 0, 0)", "distance_to_the_next_valence_band_eV": 0.19}, "structure": {"cell": {"a": 6.758, "b": 7.545, "c": 10.448, "beta": 112.83}, "sites": [["Cs", "2e", 0.1706, 0.25, 0.4089], ["Tl", "2e", 0.319, 0.25, 0.9771], ["Mg", "2e", 0.6826, 0.25, 0.7917], ["Br", "2e", 0.9065, 0.25, 0.6544], ["Br", "2e", 0.8852, 0.25, 0.0476], ["Br", "4f", 0.5539, 0.0132, 0.2671]], "relaxed_in": "r²SCAN+rVV10", "starting_structure": "a calculated one from the Alexandria database"}, "ground_state": {"method": "r²SCAN+rVV10", "program": "dft", "energy_above_hull_meV_per_atom": 49, "magnetic_order": "none"}, "notes_on_the_results": {"notes": ["The remaining notes are on the crystal's structure and ground state.", "The crystal's relaxation moved far from the starting structure."]}, "run_times": {"this_property": ["r²SCAN+rVV10 single point with band energies, 6 runs (14 atoms, 24 k-points): from 11 s (bands at 216 k-points) to 29 s (bands at 320 k-points) on 16 vCPUs, summing to 97 s.", "BoltzTraP2, band interpolation and Boltzmann transport (14 atoms, 7 bands, 604 irreducible k-points): 23 s on 4 vCPUs (AMD EPYC).", "Together these used 27 vCPU-minutes."]}}